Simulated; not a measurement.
{"formula": "La2RhIrB2N2", "space_group": "P-4m2", "property": "Bader charges", "method": {"name": "r²SCAN, with Bader's analysis of the density", "program": "our DFT code", "known_error": "In our tests on over 100 crystals, our DFT code's and VASP's mean charges of an element differed by 0.01 e in the median, and by about 0.3 e at most, in perchlorates, where our DFT code's match a calculation with all the electrons."}, "notes": ["A Bader charge is not an oxidation state: in a salt it's usually smaller, and in an alloy it also counts how the atoms share the space.", "Our own script averages the atoms' charges, and gives any maximum of the density on a bond between two like atoms of a non-metal or metalloid to those atoms.", "Electrons between the atoms, as in an electride, count as an atom's unless the density has a maximum there.", "The values leave out spin–orbit coupling."], "values": {"mean_charges_e": {"La": 1.78, "Rh": -0.44, "Ir": -0.79, "B": 0.83, "N": -2.0}, "mean_basin_volumes_Å3": {"La": 19.1, "Rh": 15.7, "Ir": 18.1, "B": 5.2, "N": 15.3}}, "structure": {"cell": {"a": 3.878, "c": 7.523}, "sites": [["La", "2g", 0, 0.5, 0.3273], ["Rh", "1a", 0, 0, 0], ["Ir", "1b", 0.5, 0.5, 0], ["B", "2g", 0, 0.5, 0.856], ["N", "2g", 0, 0.5, 0.6596]], "relaxed_in": "r²SCAN", "starting_structure": "a calculated one from the Open Quantum Materials Database"}, "ground_state": {"method": "r²SCAN", "program": "our DFT code", "energy_above_hull_meV_per_atom": 0, "magnetic_order": "none"}, "run_times": {"this_property": ["Our DFT code, r²SCAN single point with Bader charges (8 atoms, 810 k-points): 38 s on 4 vCPUs (AMD EPYC)."]}}